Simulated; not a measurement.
{"formula": "BaRh2Sn2", "space_group": "I4/mmm", "property": "electron–phonon coupling and superconductivity", "method": {"name": "Harmonic phonons and their coupling to the electrons by linear response in r²SCAN, without spin–orbit coupling, and then the isotropic Eliashberg equations, with an assumed μ* of 0.13, the conventional value (arXiv:cond-mat/9604124), which we take at the phonons' root mean square energy", "program": "dft", "known_error": "In our tests on 39 superconductors it gave 0.3 to 5.5 times the measured transition temperature, and typically 1.3 times, on 20 its λ was typically 1.5 times the value inferred from experiment, and a few metals that hardly superconduct, or don't, got transitions of up to 12 K."}, "notes": ["The mesh of phonons stands for a supercell 11 Å wide. The electrons' smearing of 0.4 eV, with which the phonons were calculated, can hide a weak charge-density wave. For the sums over the Fermi surface, the phonons and their coupling were interpolated onto a much denser mesh.", "A transition temperature of zero means that none was found down to 0.1 K."], "caution": "Some of these results are doubtful; see the notes after them.", "structure": {"cell": {"a": 4.492, "c": 12.04}, "sites": [["Ba", "2a", 0, 0, 0], ["Rh", "4d", 0, 0.5, 0.25], ["Sn", "4e", 0, 0, 0.3603]], "relaxed_in": "r²SCAN", "starting_structure": "a calculated one from the Open Quantum Materials Database"}, "values": {"electron_phonon_coupling_lambda": 0.25, "lambda_by_the_element_that_moves": {"Ba": 0.07, "Rh": 0.08, "Sn": 0.1}, "three_lowest_branches_share_of_lambda_percent": 50, "most_strongly_coupled_share_of_the_zone_that_gives_half_of_lambda_percent": 39, "superconducting_temperature_K": 0.0, "superconducting_temperature_at_other_mu_star_K": {"0.10": 0, "0.16": 0}, "superconducting_temperature_anisotropic_K": 0.0, "sommerfeld_coefficient_with_phonon_enhancement_mJ_per_K2_per_mol_of_formula_units": 4.6, "states_of_both_spins_at_fermi_level_per_eV_per_atom": 0.31, "plasma_energy_eV": 3.5, "root_mean_square_fermi_speed_1e6_m_per_s": 0.59, "coupling_weighted_logarithmic_mean_phonon_energy_meV": 9.3, "coupling_weighted_root_mean_square_phonon_energy_meV": 12, "lambda_times_mean_square_phonon_energy_meV2": 37, "phonon_energy_below_which_half_of_lambda_lies_meV": 8.4, "highest_phonon_energy_meV": 27}, "ground_state": {"method": "r²SCAN", "program": "dft", "energy_above_hull_meV_per_atom": 0, "magnetic_order": "none"}, "notes_on_the_results": {"notes": ["The density of states is averaged over much less than 0.1 eV, and a mean over that range differs from it.", "With an eighth of the points on the mesh for the Fermi surface, λ comes out within 1%. The full mesh's density of states is within 3% of the converged one. The phonons' own mesh wasn't refined. The phonons were calculated directly at none of the wavevectors that would double the primitive cell, so an instability there could be missed."]}, "run_times": {"this_property": ["r²SCAN single point, 2 runs (5 atoms): 6 s (75 k-points) and 13 s (864 k-points) on 4 vCPUs (Intel Xeon).", "r²SCAN relaxation (5 atoms, 288 k-points, 4 steps): 11 s on 4 vCPUs (Intel Xeon).", "r²SCAN relaxation (5 atoms, 864 k-points, 5 steps): 11 s on 16 vCPUs (Intel Xeon).", "r²SCAN DFPT electron–phonon coupling with its ground state, Boltzmann resistivity and Eliashberg equations (5 atoms, 243 k-points, 9-point q-mesh, 4,608-point fine k- and q-mesh): 27 min on 16 vCPUs (Intel Xeon).", "Together these used 7.2 vCPU-hours."]}}